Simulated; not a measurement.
{"title": "an adsorbed CoF taking F from the terrace, and leaving as CoF₂, on Co(0001) with 9 F on the cell's terrace", "sort": "a metal adatom's uptake of a ligand, and its desorption", "process": "chemical etching, by neutral molecules or atoms in a vacuum, with no ions, light or solvent", "equation": "*CoF + *F → CoF₂(g)", "notation": "A star marks an atom or group that is bound to the metal, and (g) one molecule in the gas. The adatom is written with every ligand that touches it, whether or not that also touches the terrace.", "surface": "Co(0001), with one Co adatom as *CoF, and 9 further F on the terrace in each cell (10.7 per nm²). A learned potential relaxed 240 arrangements, and DFT 3 of the lowest that have just those ligands on the adatom, a further F near it and a whole terrace. The lowest that kept those ligands and the terrace in DFT began the search for paths. But the energies count from a form that r²SCAN+rVV10 puts about 0.88 eV lower. It came from a later check, which compared the minima that DFT had already met with any new ones that a learned potential proposed and DFT relaxed, with the further F at any distance. Another may be lower still.", "series": [{"series": "A metal's adatom takes a ligand from the terrace and desorbs (the element that it takes: F; the atoms of that element that it already has: 1; its other ligands, which are O atoms: 0; the atoms of that element on the cell's terrace: 9)", "what_changes": "the metal and its face", "here": "Co on Co(0001)"}, {"series": "A metal's adatom takes a ligand from the terrace and desorbs (the metal and its face: Co on Co(0001); the element that it takes: F; its other ligands, which are O atoms: 0; the atoms of that element on the cell's terrace: 9)", "what_changes": "the atoms of that element that it already has", "here": 1}, {"series": "A metal's adatom takes a ligand from the terrace and desorbs (the metal and its face: Co on Co(0001); the element that it takes: F; the atoms of that element that it already has: 1; its other ligands, which are O atoms: 0)", "what_changes": "the atoms of that element on the cell's terrace", "here": 9}], "method": {"slab": "The slab was cut from the bulk crystal, with 4 atomic layers. The lowest 2 are held at the bulk's places. For this record DFT relaxed all but the 32 held atoms of the slab's 75 (Co₆₅F₁₀), in a periodic cell of 9.85 by 9.85 Å at 120° (0.84 nm²) that is 22.5 Å high.", "dft": "Plane-wave PAW DFT, with a cutoff of 570 eV (around which the plane waves fade out), a 3×3 mesh of k-points shifted from Γ by 0.5 and 0.5 of a step, Gaussian smearing of 0.2 eV and a dipole correction. Each gas is one molecule in a box, at the same cutoff. Structures were converged on r²SCAN+rVV10's own forces, to 0.03 eV/Å unless a doubt says otherwise, by our optimiser, in which a learned potential only chooses the next point. Each energy is then a single point with a search for lower electronic states, magnetic ones included. That search keeps the metal's magnetic order.", "search": "Paths were searched with the potential PET-MAD (PET-MAD-S 1.6, learned from r²SCAN without spin), with D3(BJ) added. From 8 choices of reacting atoms it relaxed 392 poses with the bonds half made, tried to climb from 61 of them to saddles, and drove the bonds from 40 other starts, and found 47 paths, repeats included. The choices were of these sorts: with F pulled along the terrace; with F pulled off the terrace. 4 of the lowest paths were then tried in DFT. The record gives the lowest, preferring those without side reactions. A lower path, or another reaction altogether, may exist. Beside those counts, a second search from 73 new starts, with another learned potential, offered DFT no further path.", "zero_point_terms": "They are harmonic, from the vibrations of 14 atoms at and around the reacting bonds, with all the others held.", "warnings": "The optimiser's points go through the program's interface for dynamics, which can warn of a trajectory's energy whenever the search jumps to an unrelated structure. A real change of electronic state at a given structure shows against its single point, and is then listed as a doubt."}, "known_errors": ["This sort of step hasn't been checked against measurements. In a related check of 14 measured bonds of H, O, Cl and I atoms to metals, r²SCAN+rVV10 overbound by a mean 12% (28% in the four with a halogen), where RPBE erred by 5%.", "In 25 such steps whose site and path were searched again, from other seeds and harder, the barrier moved by a mean 0.09 eV (16%). It fell by 0.1 to 0.2 eV in four, and rose by 0.1 to 0.5 eV in six. ", "Energies are electronic ones, extrapolated to no smearing, with no zero-point, thermal or entropy terms and no spin–orbit coupling. They hold for this slab and coverage, and the slab's size wasn't varied for this case.", "The adatom stands for one that a step edge, an ion or earlier etching has supplied, and the cost of making it isn't included. Real metals often etch through a thicker reacted layer, or as dimers and trimers, which weren't calculated."], "doubts": ["The leaving molecule has an open shell, for which semilocal DFT without spin–orbit coupling is less sure. That bears only on the energies to the gas."], "reacting_bonds": {"mechanism_searched": "The adatom binds one more F, which may also stay bound to the terrace. The path ends at the adsorbed CoF₂, if that has a minimum, and the desorption is then given only as an energy.", "bonds_to_form": ["Co65–F67"], "bonds_free_to_break_or_stay": ["Co54–F67", "Co58–F67", "Co53–F67"]}, "outcome": "No saddle was found, and the barrier is unknown. The path that ran downhill began 0.94 eV above the surface before the step, and the way there wasn't calculated. At the path's end the new ligand is on 1 terrace atom.", "values": [{"quantity": "barrier", "definition": "No saddle was found, in r²SCAN+rVV10. The other methods didn't test that.", "eV": null}, {"quantity": "reaction energy", "definition": "The energy of the products apart less that of the surface before the step. It's negative where the step releases energy. The surface after is the lowest of 5 relaxed forms.", "eV": {"r²SCAN+rVV10": 2.08, "rev-vdW-DF2": 1.55, "RPBE": 0.49}, "agreement": "The slab's 2 methods with dispersion agree on the sign, and span 0.53 eV, or 25% of r²SCAN+rVV10's value. RPBE, without dispersion, has the same sign as r²SCAN+rVV10.", "zero_point_term_to_add_eV": {"r²SCAN+rVV10": -0.05}}, {"quantity": "reaction energy before anything leaves", "definition": "The energy of the path's end less that of the surface before the step. The path's end may not be the adsorbed product's lowest form.", "eV": {"r²SCAN+rVV10": 0.55, "rev-vdW-DF2": -0.01, "RPBE": -0.04}, "zero_point_term_to_add_eV": {"r²SCAN+rVV10": -0.05}}, {"quantity": "desorption energy of what leaves", "definition": "The energy of the products apart less that of the path's end. It includes the surface's relaxation afterwards, and no barrier to it was searched for. The path's end may not be the adsorbed product's lowest form.", "eV": {"r²SCAN+rVV10": 1.53, "rev-vdW-DF2": 1.55, "RPBE": 0.53}, "agreement": "The slab's 2 methods with dispersion agree on the sign, and span 0.02 eV, or 1% of r²SCAN+rVV10's value. RPBE, without dispersion, has the same sign as r²SCAN+rVV10.", "zero_point_term_to_add_eV": {"r²SCAN+rVV10": 0.0}}, {"quantity": "reaction energy to the lowest adsorbed product found", "definition": "The energy of the lowest adsorbed product found, less that of the surface before the step. It came from a later check, which compared the minima that DFT had already met with any new ones that a learned potential proposed and DFT relaxed. No path to it is given. In it the adatom is on 3 terrace atoms, and has F at 1.81 Å (on 1 terrace atom) and F at 1.82 Å (on 1 terrace atom).", "eV": {"r²SCAN+rVV10": -0.02, "rev-vdW-DF2": -0.65, "RPBE": -0.53}, "agreement": "The slab's 2 methods with dispersion agree on the sign, and span 0.63 eV."}, {"quantity": "desorption energy from the lowest adsorbed product found", "definition": "The energy of the products apart less that of this adsorbed product. No barrier to it was searched for.", "eV": {"r²SCAN+rVV10": 2.1, "rev-vdW-DF2": 2.19, "RPBE": 1.02}, "agreement": "The slab's 2 methods with dispersion agree on the sign, and span 0.09 eV, or 4% of r²SCAN+rVV10's value. RPBE, without dispersion, has the same sign as r²SCAN+rVV10."}], "notes": ["In the surface after the step the other adsorbed F atoms are in the lowest arrangement that was relaxed for this record, so the energies to the gas include their rearranging.", "RPBE's values are less sure, since the program warned of the leaving gas (changed orbitals)."], "states": {"about": "All of these are r²SCAN+rVV10's, unless a key names another method. An atom's number is its place in the cell, and a bonded neighbour is any atom within about 1.3 times the sum of the covalent radii, which at a saddle can be a mere contact. Energies count from the surface before the step, with any arriving gas far away. Atoms' moments are Hirshfeld's. Where a molecule has no bound empty level, its LUMO is a state of its box. A d band's centre is taken from 10 eV below the Fermi level to 5 eV above. The dipole is the whole cell's, and is positive where its positive end is on top.", "in_order": [{"state": "the surface before the step", "is": "a minimum", "energy_eV": 0.0, "lengths_Å": {"Co65–F67": 3.68, "Co54–F67": 1.98, "Co58–F67": 3.29, "Co53–F67": 2.03}, "bonded_neighbours_Å": {"Co53": "F75 1.99, F67 2.03, F72 2.07, 9 Co at 2.48 to 2.59", "Co54": "F67 1.98, F71 1.98, 9 Co at 2.37 to 2.59", "Co58": "F75 1.99, F71 2.03, F70 2.08, 9 Co at 2.48 to 2.59", "Co65": "F66 1.71, Co51 2.30, Co55 2.32, Co50 2.32", "F67": "Co49 1.97, Co54 1.98, Co53 2.03"}, "bader_charges_e": {"Co53": 0.58, "Co54": 0.48, "Co58": 0.58, "Co65": 0.67, "F67": -0.67}, "moments_muB": {"cell": 122.77, "Co53": 2.12, "Co54": 2.07, "Co58": 2.12, "Co65": 2.29, "F67": 0.15}, "work_function_eV": 7.15, "d_band_centres_from_the_fermi_level_eV": {"Co53": -1.94, "Co54": -2.02, "Co58": -1.94, "Co65": -1.99}, "cell's_moment_by_method_muB": {"r²SCAN+rVV10": 122.8, "rev-vdW-DF2": 113.4, "RPBE": 114.4}, "dipole_e_Å": -0.92}, {"state": "the path's start", "is": "a minimum", "energy_eV": 0.94, "lengths_Å": {"Co65–F67": 2.63, "Co54–F67": 2.04, "Co58–F67": 2.07, "Co53–F67": 2.05}, "other_bonds_since_the_reactants": "Co50–F68, Co51–F70, Co52–F74, Co54–Co65, Co59–Co65, Co62–F75 and Co63–F71 formed, and Co49–F67, Co51–Co65, Co53–F75, Co54–F71, Co57–F68, Co58–F70 and Co61–F74 parted"}, {"state": "the path's end", "is": "a minimum", "energy_eV": 0.55, "lengths_Å": {"Co65–F67": 1.83, "Co54–F67": 2.62, "Co58–F67": 2.23, "Co53–F67": 2.64}, "bonded_neighbours_Å": {"Co53": "F72 1.99, 9 Co at 2.37 to 2.55", "Co54": "10 Co at 2.30 to 2.47", "Co58": "F75 2.00, F71 2.02, F67 2.23, 9 Co at 2.37 to 2.79", "Co65": "F66 1.81, F67 1.83, Co54 2.32, Co55 2.54, Co59 2.62", "F67": "Co65 1.83, Co58 2.23"}, "bader_charges_e": {"Co53": 0.29, "Co54": -0.03, "Co58": 0.59, "Co65": 0.94, "F67": -0.69}, "moments_muB": {"cell": 122.72, "Co53": 1.97, "Co54": 1.84, "Co58": 2.15, "Co65": 2.28, "F67": 0.09}, "work_function_eV": 6.01, "dipole_e_Å": -0.39, "other_bonds_since_the_reactants": "Co50–F68, Co51–F70, Co52–F74, Co54–Co65, Co55–F66, Co59–Co65, Co62–F75 and Co63–F71 formed, and Co49–F67, Co50–Co65, Co51–Co65, Co53–F75, Co54–F71, Co57–F68, Co58–F70 and Co61–F74 parted"}, {"state": "the surface after the step", "is": "a minimum", "bonded_neighbours_Å": {"Co53": "9 Co at 2.34 to 2.48", "Co54": "9 Co at 2.34 to 2.48", "Co58": "9 Co at 2.34 to 2.48"}, "bader_charges_e": {"Co53": 0.04, "Co54": 0.04, "Co58": 0.04}, "moments_muB": {"cell": 119.38, "Co53": 1.85, "Co54": 1.85, "Co58": 1.85}, "work_function_eV": 6.34, "cell's_moment_by_method_muB": {"r²SCAN+rVV10": 119.4, "rev-vdW-DF2": 110.5, "RPBE": 111.4}, "dipole_e_Å": -0.54}, {"state": "the leaving gas", "is": "a molecule of CoF₂", "lengths_Å": {"Co65–F67": 1.71}, "bonded_neighbours_Å": {"Co65": "F67 1.71, F66 1.71", "F67": "Co65 1.71"}, "bader_charges_e": {"Co65": 1.3, "F67": -0.65}, "moments_muB": {"molecule": 3.0, "Co65": 2.65, "F66": 0.17, "F67": 0.17}, "homo_lumo_gap_eV": {"r²SCAN+rVV10": 1.39}}]}, "structures": {"about": "Positions in Å of the reacting groups and the atoms that hold them, with the vacuum along +z. The minima and saddles are r²SCAN+rVV10's. The slab is periodic in its plane, so two bonded atoms may be printed a cell apart.", "the path's start": "Co50 0.06 2.85 12.06; Co53 3.66 0.72 12.05; Co54 2.47 2.79 11.95; Co55 1.19 4.94 11.83; Co58 4.86 2.80 12.35; Co59 3.54 4.99 12.31; Co65 1.59 3.93 13.82; F66 1.27 3.98 15.51; F67 3.40 2.04 13.60", "the path's end": "Co50 0.04 2.82 12.00; Co53 3.62 0.74 12.01; Co54 2.43 2.85 11.77; Co55 1.16 4.95 12.03; Co58 4.78 2.77 12.44; Co59 3.62 4.96 12.25; Co65 2.16 3.60 13.94; F66 1.03 5.01 14.07; F67 3.41 2.29 14.14"}, "run_times": ["search for an adatom's site with the learned potential PET-MAD and D3(BJ), 2 runs (75 atoms): 958 to 1,100 s each on 16 vCPUs (AMD EPYC).", "r²SCAN+rVV10 relaxation, with the learned potential PET-MAD choosing the steps, 17 runs (72 to 75 atoms): 732 to 2,997 s each on 16 vCPUs (AMD EPYC, AMD EPYC 9755, Intel Xeon, Intel Xeon 6975P-C).", "r²SCAN+rVV10 single point, with a search for lower electronic states, 19 runs (72 to 75 atoms): 307 to 973 s each on 16 vCPUs (AMD EPYC, AMD EPYC 9755, Intel Xeon, Intel Xeon 6975P-C).", "r²SCAN+rVV10 relaxations of a molecule in the DFT code, from several shapes and spins (3 atoms): 2,466 s on 8 vCPUs (AMD EPYC).", "starts for a second search with the learned potential PET-MAD and D3(BJ), 2 runs (75 atoms): 327 to 358 s each on 8 vCPUs (AMD EPYC).", "searches for saddles and their ends with a learned potential, and not DFT, 2 runs (75 atoms): 33 to 34 s each on one shared H100.", "single points on a second search's paths with the learned potential PET-MAD and D3(BJ), 2 runs (75 atoms): 84 to 95 s each on 4 vCPUs (AMD EPYC, Intel Xeon).", "search for the step's paths with the learned potential PET-MAD and D3(BJ), 2 runs (75 atoms): 863 to 1,522 s each on 16 vCPUs (Intel Xeon).", "r²SCAN+rVV10 search for saddles and their ends in the DFT code, with the learned potential PET-MAD choosing the steps (75 atoms): 54,318 s on 16 vCPUs (AMD EPYC).", "relaxations with the learned potential PET-MAD and D3(BJ) (72 atoms): 489 s on 8 vCPUs (AMD EPYC).", "r²SCAN+rVV10 relaxation of a molecule in the DFT code, with the learned potential PET-MAD choosing the steps, 2 runs (3 atoms): 81 to 210 s each on 8 vCPUs (AMD EPYC, Intel Xeon).", "r²SCAN+rVV10 single point of a molecule in the DFT code, with a search for lower electronic states, 2 runs (3 atoms): 77 to 948 s each on 8 vCPUs (AMD EPYC, Intel Xeon).", "rev-vdW-DF2 single point of a molecule in the DFT code, with a search for lower electronic states (3 atoms): 176 s on 8 vCPUs (Intel Xeon).", "RPBE single point of a molecule in the DFT code, with a search for lower electronic states (3 atoms): 33 s on 8 vCPUs (AMD EPYC).", "rev-vdW-DF2 single point, with a search for lower electronic states, 2 runs (75 atoms): 367 to 376 s each on 16 vCPUs (AMD EPYC 9755).", "RPBE single point, with a search for lower electronic states, 2 runs (75 atoms): 323 to 327 s each on 16 vCPUs (AMD EPYC 9755).", "rev-vdW-DF2 single points on 2 structures in the DFT code, with a search for lower electronic states (75 atoms): 771 s on 16 vCPUs (AMD EPYC 9755).", "RPBE single points on 2 structures in the DFT code, with a search for lower electronic states (75 atoms): 626 s on 16 vCPUs (AMD EPYC 9755).", "r²SCAN+rVV10 force constants by finite differences in the DFT code, 3 runs (72 to 75 atoms): 5,640 to 12,129 s each on 16 vCPUs (AMD EPYC 9755, Intel Xeon).", "r²SCAN+rVV10 force constants by finite differences in the DFT code (3 atoms): 789 s on 8 vCPUs (Intel Xeon)."]}